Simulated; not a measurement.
{"formula": "BaFe2(PO4)2", "space_group": "P1", "property": "band gap", "method": {"name": "HSE06, without phonons or spin–orbit coupling", "program": "dft", "known_error": "In our tests on 44 magnetic insulators of 3d metals, HSE06 missed the measured gap, mostly an edge of absorption, by 0.7 eV on average, and was usually too wide."}, "notes": ["Whether the gap is direct is judged in the zone of the magnetic cell, which is twice as large as the crystal's primitive cell and folds its bands.", "Excitations within a partly filled d shell can absorb light far below this gap.", "The remaining notes are on the crystal's structure and ground state.", "r²SCAN+U can choose the wrong magnetic order, or give one to a crystal that really has none.", "With a U, an order of the d orbitals can distort a crystal far more than it really does."], "values": {"band_gap_eV": 3.66, "gap_type": "direct", "least_direct_gap_eV": 3.66, "sizes_of_the_largest_moments_within_atomic_spheres_μB": {"Fe": 3.48}}, "measured": ["Measured on BaFe2(PO4)2 (R-3): optical gap 1.5 eV (optical spectroscopy).", "Measured on BaFe2(PO4)2 (R-3): ordered moment 5 μB (for Fe, powder neutron diffraction)."], "structure": {"cell": {"a": 4.882, "b": 4.886, "c": 8.27, "alpha": 73.25, "beta": 73.7, "gamma": 60.16}, "sites": [["Ba", "1a", 0, 0, 0], ["Fe", "1a", 0.1728, 0.1665, 0.4898], ["Fe", "1a", 0.8265, 0.8405, 0.5106], ["P", "1a", 0.4232, 0.4301, 0.7279], ["P", "1a", 0.5822, 0.5793, 0.2728], ["O", "1a", 0.1552, 0.4438, 0.6528], ["O", "1a", 0.2579, 0.853, 0.3394], ["O", "1a", 0.3497, 0.3614, 0.9215], ["O", "1a", 0.4347, 0.7568, 0.6679], ["O", "1a", 0.5769, 0.2495, 0.3419], ["O", "1a", 0.6369, 0.6411, 0.0791], ["O", "1a", 0.7536, 0.1609, 0.665], ["O", "1a", 0.8579, 0.5733, 0.3352]], "relaxed_in": "r²SCAN+U (U = 2.5 eV on Fe)", "starting_structure": "a calculated one from the Materials Project"}, "ground_state": {"method": "r²SCAN+U", "program": "dft", "energy_above_hull_meV_per_atom": 0, "band_gap_eV": 3.09, "magnetic_order": "antiferromagnetic"}, "notes_on_the_results": {"notes": ["The remaining notes are on the crystal's structure and ground state.", "The crystal's relaxation began in space group P-1 with 13 atoms in the primitive cell, and didn't keep that symmetry."]}, "run_times": {"this_property": ["HSE06 single point (26 atoms, 16 k-points, spin-polarised): 94 s on 16 vCPUs (AMD EPYC)."]}}